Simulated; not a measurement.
{"step": "CHCHO* → C2H2* + O*", "face": "Ir(211)", "about": "Part of a network of reactions for the thermal atomic layer deposition of Ir on itself. The slab was cut from the crystal at rev-vdW-DF2's lattice (a = 3.859 Å), and is 8.5 Å thick, with its lowest 50% of atoms held. It has (111) terraces three atoms wide, between (100) steps. In rev-vdW-DF2's tests of this slab with Cl, CO and an adatom, a finer k-mesh than the energies' moved an energy of adsorption by up to 0.008 eV (0.4%), a wider cell (where the site was the same) by 0.009 eV (0.5%), and more held layers by 0.02 eV (1.2%), where the percentages are of those energies' mean size.", "method": "Plane-wave PAW DFT in our DFT code. rev-vdW-DF2 made the structures and vibrations, from starts that learned potentials proposed, and r²SCAN+rVV10, optB88-vdW and RPBE are single points on those structures. optB88-vdW is close kin to rev-vdW-DF2, so their agreement shows little, and RPBE has no dispersion, so it binds large fragments too weakly. A star marks what is adsorbed. Each fragment is alone in its cell on a clean face, where a film that grows is crowded and rough. Energies are electronic, with no zero-point energy unless they say so. The slab is Ir72, with its lowest 36 atoms held, in a cell of 1.09 nm² by 25 Å, with a dipole correction. Its k-mesh is 2×2 shifted for structures and 3×3 shifted for energies, which are extrapolated from a Gaussian smearing of 0.2 eV. Each energy had a search for lower electronic states. rev-vdW-DF2's also tested for a magnet, and the other methods have spin only where it found one. Wavenumbers are with the slab held still, so by the reduced mass the stretch of a bond to one of its atoms is too low, by up to about half where that atom is much the lighter. Reactants and products are each at their lowest found, and apart, from runs that aren't among those timed here. Atoms count as bonded within 1.22 times the sum of their covalent radii plus 0.1 Å, and hollows of different stacking aren't told apart.", "search": "The learned potential PET-MAD began 18 scans and 40 guesses with the bonds half made, and refined the lowest, which it also tried at 24 other places. Another learned potential climbed from 32 copies of the lowest tops. DFT tried 1 of the lowest paths, and a lower one may exist. Moves between sites and conformers are taken to be faster than the step. One calculator jumped between all these structures, which is the likely cause of any warning on its trajectory's energy.", "known_errors": ["Against 15 barriers of small molecules on Ru, Rh, Ir and NiAl, derived from measurements (three are those of functionals that match molecular beams, one of them RPBE), the mean absolute error was 0.41 eV (46% of the mean size) in rev-vdW-DF2, 0.50 (55%) in r²SCAN+rVV10, 0.35 (39%) in optB88-vdW and 0.16 (18%) in RPBE. On average rev-vdW-DF2 put the 7 from the gas 0.56 eV (77%) too low, the 5 splittings on the surface 0.29 eV (31%) too low and the 3 recombinations 0.28 eV (22%) too high. In rev-vdW-DF2, 29 differences between them of over 0.2 eV (0.87 on average) were 58% off, and 86% had the right sign. So rev-vdW-DF2 missed our pass mark (0.2 eV and 25%, with differences under 50% off and 85% right in sign). RPBE met it. Trends between faces are barely tested. No measured case had a halogen, a precursor or a large ligand, or was on Mo or a silicide.", "A random 162 steps were searched again on PET-MAD alone, about three times as hard and from another seed. In rev-vdW-DF2 its top was over 0.1 eV lower (about 14% of a typical barrier) in 24, and that much higher in 11. Only 10 of the lower ones were converged saddles that lead to the products, and those were at most 0.5 eV lower.", "As a test of the program alone, VASP made r²SCAN+rVV10 single points on the same structures for 1099 steps of smaller fragments without spin. Its barriers differed from our DFT code's by a mean 0.004 eV (0.6% of their mean size), and by at most 0.03."], "outcome": "The top is a saddle that was converged on DFT's forces, with a negative curvature along its mode. DFT relaxations from its two sides gave the structures before and after it. Those could stop at 0.05 eV/Å, so either may be a shelf and no true minimum.", "top_above_the_reactants_eV": {"rev-vdW-DF2": 0.95, "r²SCAN+rVV10": 0.89, "optB88-vdW": 1.05, "RPBE": 1.33, "range": "0.44 eV, 42% of their mean size (0.16 eV without RPBE)"}, "reaction_energy_eV": {"rev-vdW-DF2": -0.66, "r²SCAN+rVV10": -0.82, "optB88-vdW": -0.54, "RPBE": -0.42, "range": "0.40 eV, 66% of their mean size (0.28 eV without RPBE)", "signs": "agree"}, "rates": {"about": "By transition-state theory, at kT/h over the highest in free energy of the top and the two sides, with no tunnelling, diffusion or count of equivalent paths. Where two fragments meet, a constant is per site, and is to be multiplied by both coverages. The adsorbate's atoms vibrate harmonically on a rigid slab, with imaginary modes and those under 50 cm⁻¹ raised to that, which understates the entropy of what is loosely bound.", "°C": [200, 300, 400], "forward": {"rev-vdW-DF2_zero_point_change_to_the_top_eV": -0.05, "rev-vdW-DF2_prefactor_over_the_top_at_300_°C_per_s": "2.6e+12", "log10_rate_constant_per_s": {"rev-vdW-DF2": [2.8, 4.5, 5.7], "r²SCAN+rVV10": [3.4, 5.0, 6.1], "optB88-vdW": [1.8, 3.6, 5.0], "RPBE": [-1.2, 1.2, 2.9], "range": [4.6, 3.8, 3.2], "range_without_RPBE": [1.6, 1.4, 1.1]}}, "backward": {"rev-vdW-DF2_zero_point_change_to_the_top_eV": 0.0, "rev-vdW-DF2_prefactor_over_the_top_at_300_°C_per_s": "5.3e+12", "log10_rate_constant_per_s": {"rev-vdW-DF2": [-4.5, -1.5, 0.6], "r²SCAN+rVV10": [-5.6, -2.4, -0.1], "optB88-vdW": [-4.3, -1.3, 0.8], "RPBE": [-6.0, -2.7, -0.4], "range": [1.7, 1.4, 1.2], "range_without_RPBE": [1.3, 1.1, 0.9]}}}, "in_rev-vdW-DF2": {"apart": {"CHCHO*": "C to 2 Ir; O to 1 Ir", "C2H2*": "C to 2 Ir (×2)", "O*": "O to 2 Ir"}, "along_the_path": {"before": {"eV_against_the_top_on_the_structures_mesh": -0.37, "parting_C3–O5_Å": 1.43, "bonded": "C to 2 Ir; C to 1 Ir; O to 2 Ir"}, "top": {"eV_against_the_top_on_the_structures_mesh": 0.0, "parting_C3–O5_Å": 1.89, "bonded": "C to 2 Ir; C to 1 Ir; O to 2 Ir"}, "after": {"eV_against_the_top_on_the_structures_mesh": -0.79, "parting_C3–O5_Å": 3.02, "bonded": "C to 2 Ir (×2); O to 2 Ir"}}, "at_the_top": {"bonds_to_the_slab_Å": {"C1–Ir(s)": [2.07, 2.1], "C3–Ir(s)": [2.06], "O5–Ir(s)": [1.97, 2.03]}, "own_bonds_Å": {"C1–H2": 1.1, "C1–C3": 1.42, "C3–H4": 1.09}, "bader_charge_e": -0.82, "bader_charges_e": {"C1": -0.21, "H2": 0.07, "C3": -0.01, "H4": 0.1, "O5": -0.77}, "work_function_eV": {"clean": 5.53, "with_it": 5.32}, "d_band_centre_of_the_bonded_atoms_when_clean_eV": -2.1, "largest_move_of_a_slab_atom_Å": 0.19, "wavenumbers_cm-1": "454i 222 314 350 428 500 553 618 821 955 1019 1133 1173 3017 3044", "structure_Å": "C1 0.00 0.00 0.58; H2 -0.43 0.54 1.43; C3 0.61 -1.28 0.73; H4 1.21 -1.56 1.61; O5 -0.89 -2.31 1.24; Ir(s) -1.00 -0.10 -1.26; Ir(s) 1.49 0.77 -0.63; Ir(s) 1.13 -1.88 -1.16; Ir(s) -2.50 -1.87 0.08; Ir(s) -0.30 -3.77 0.06"}}, "run_times": ["a search for a fragment's poses with the learned potential PET-MAD (77 atoms): 395 s on 16 vCPUs (AMD EPYC).", "a search for a step's saddles with the learned potential PET-MAD (77 atoms): 1,041 s on 16 vCPUs (Intel Xeon).", "rev-vdW-DF2 search for a saddle and its ends in our DFT code, with the learned potential PET-MAD choosing the steps (77 atoms): 1,164 s on 16 vCPUs (Intel Xeon).", "rev-vdW-DF2 relaxation of a slab in our DFT code (72 atoms): 37 s on 16 vCPUs (AMD EPYC).", "rev-vdW-DF2 single point on a slab in our DFT code, with a search for lower electronic states, 3 runs (72 to 77 atoms): 23 to 532 s each on 16 vCPUs (AMD EPYC, Intel Xeon).", "r²SCAN+rVV10 single point on a slab in our DFT code, with a search for lower electronic states, 2 runs (72 to 77 atoms): 120 to 261 s each on 16 vCPUs (AMD EPYC, Intel Xeon).", "optB88-vdW single point on a slab in our DFT code, with a search for lower electronic states, 2 runs (72 to 77 atoms): 48 to 180 s each on 16 vCPUs (AMD EPYC, Intel Xeon).", "RPBE single point on a slab in our DFT code, with a search for lower electronic states, 2 runs (72 to 77 atoms): 37 to 93 s each on 16 vCPUs (AMD EPYC, Intel Xeon).", "searches for saddles and their ends with a learned potential, and not DFT (77 atoms): 32 s on one shared H100.", "rev-vdW-DF2 force constants of an adsorbate by finite differences in our DFT code (77 atoms): 1,158 s on 16 vCPUs (Intel Xeon)."]}